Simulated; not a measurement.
{"formula": "BaYbSi4N7", "space_group": "P6_3mc", "property": "band gap and magnetic moments under pressure", "method": {"name": "r²SCAN, from cells of slightly less and more volume with the shape and atoms relaxed, at 0 K", "program": "dft", "known_error": "In our tests of r²SCAN on nine mostly stiff crystals without moments, the gap's dE/d ln V was on average 1.0 eV from the measured one and its dE/dP 7 meV per GPa, though a soft crystal's error per GPa can be many times that, and those tests say nothing of a magnet's slopes."}, "notes": ["The slopes leave out spin–orbit coupling, which can change them.", "The remaining notes are on the crystal's structure and ground state.", "r²SCAN binds trivalent Yb too weakly, by about 0.6 eV for each Yb atom beyond its usual error, and divalent YbCl₂ by 0.4, in our tests against measurement. It also puts Yb's filled 4f levels too high, which narrows the gap of a compound of divalent Yb or closes it.", "Beside the open 4f shell of trivalent Ce, Eu or Yb, the gap in r²SCAN usually opens at the 4f levels, and was 4 to 8 times too narrow in our tests on five oxides.", "r²SCAN can choose the wrong magnetic order, or give one to a crystal that really has none."], "caution": "Some of these results are doubtful; see the notes after them.", "values": {"gap_slope_with_pressure_meV_per_GPa": null, "gap_slope_with_log_volume_eV": null, "least_direct_gap_slope_with_log_volume_eV": null, "log_moment_slope_with_log_volume": null, "hydrostatic_bulk_modulus_GPa": null}, "structure": {"cell": {"a": 6.024, "c": 9.819}, "sites": [["Ba", "2b", "1/3", "2/3", 0], ["Yb", "2b", "1/3", "2/3", 0.3736], ["Si", "2a", 0, 0, 0.4508], ["Si", "6c", 0.1741, 0.8259, 0.6837], ["N", "2a", 0, 0, 0.2596], ["N", "6c", 0.1536, 0.8464, 0.5104], ["N", "6c", 0.4885, 0.5115, 0.7372]], "relaxed_in": "r²SCAN", "starting_structure": "a calculated one from the Materials Project"}, "ground_state": {"method": "r²SCAN", "program": "dft", "energy_above_hull_meV_per_atom": 0, "band_gap_eV": 0.42, "band_gap_with_spin_orbit_eV": 0.48, "magnetic_order": "ferromagnetic", "kind_of_order_is_decided_in_this_method": false}, "notes_on_the_results": {"notes": ["Under pressure the cell's shape doesn't follow smoothly, so the numbers that follow may be far off, and don't count as results. With 2% less and more volume (steps of 0.02 in ln V), and the shape and atoms relaxed, in the same magnetic order, the pressure changes by +3.85 and −3.51 GPa, which is a bulk modulus of 184 GPa. Each 1% of volume changes a by 0.34% and c by 0.32%. The r²SCAN gap changes by +103 meV when squeezed and by −109 meV when stretched, so dE/d ln V is −5.32 eV and dE/dP is 28.9 meV per GPa. The least direct gap changes by +115 meV when squeezed and by −111 meV when stretched, so its dE/d ln V is −5.67 eV and its dE/dP is 30.8 meV per GPa. The integral of the spin density's size, which is 0.08 μB per atom, changes by −0.04% when squeezed and by +0.07% when stretched, so d ln m/d ln V is 0.03. The net moment doesn't change.", "Its elastic constants didn't settle whether the structure is mechanically stable, and these results are for it with its symmetry kept."]}, "run_times": {"this_property": ["r²SCAN relaxation in a fixed cell, 8 runs (26 atoms, 120 k-points, spin-polarised): from 2.0 min (1 step) to 6.2 min (8 steps) on 16 vCPUs (AMD EPYC), summing to 37 min.", "r²SCAN single point with band energies, 3 runs (26 atoms, 120 k-points, spin-polarised): from 1.9 min (bands at 53 k-points) to 2.3 min (bands at 52 k-points) on 16 vCPUs (AMD EPYC), summing to 6.2 min.", "Together these used 11 vCPU-hours."]}}